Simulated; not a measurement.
{"formula": "LiHf2VF11", "space_group": "C2/m", "property": "electric field gradients and quadrupole couplings", "method": {"name": "r²SCAN+U (U = 1 eV on V)", "program": "dft", "known_error": "In our tests on 74 crystals, none a known magnet or with a U, 83 quadrupole couplings lay typically 10% from the measured ones, but small ones can be far off, and in four salts with nearly degenerate d orbitals Fe's Mössbauer splittings were mostly 1.6 to 3 times too large."}, "notes": ["The gradients are for atoms at rest. Vzz is the tensor's principal value of largest size. A coupling is the size of eQVzz/h, for the isotope's tabulated quadrupole moment Q (Stone, IAEA, INDC(NDS)-0833, 2021). A site's number counts its element's sites in the structure's order.", "Spin–orbit coupling is left out, which can move the gradients at and beside Hf. In our tests it moved some heavy elements' by next to nothing, and Bi's in Bi₂Se₃ by over half.", "The gradients are those of the magnetic state, whose order, uneven filling of the orbitals or slight distortion can give a site a gradient or an asymmetry that the structure's symmetry forbids. Where it makes a site's atoms differ, the largest is given. An NQR line leaves out the hyperfine field of that order, which would split it.", "The remaining notes are on the crystal's structure and ground state.", "In our tests on five chlorides and bromides, the gap in r²SCAN with a U was up to 1.5 eV too narrow. We have tested no fluoride, whose gap may be several eV too narrow.", "r²SCAN+U can choose the wrong magnetic order, or give one to a crystal that really has none."], "caution": "Some of these results are doubtful; see the notes after them.", "values": {"sites": {"Li": {"Vzz_1e21_V_per_m2": -0.198, "asymmetry": 0.77, "isotope": "7Li", "quadrupole_coupling_size_MHz": 0.191, "highest_NQR_line_MHz": 0.105}, "Hf": {"Vzz_1e21_V_per_m2": 19.3, "asymmetry": 0.31, "isotope": "177Hf", "quadrupole_coupling_size_MHz": 1575, "highest_NQR_line_MHz": 334}, "V": {"Vzz_1e21_V_per_m2": 0.68, "asymmetry": 0.91, "Vzz_axis": "along b", "isotope": "51V", "quadrupole_coupling_size_MHz": 0.856, "highest_NQR_line_MHz": 0.167}, "F1": {"Vzz_1e21_V_per_m2": 10.2, "asymmetry": 0.52}, "F2": {"Vzz_1e21_V_per_m2": 4.81, "asymmetry": 0.52}, "F3": {"Vzz_1e21_V_per_m2": 4.06, "asymmetry": 0.36}, "F4": {"Vzz_1e21_V_per_m2": 6.78, "asymmetry": 0.09}, "F5": {"Vzz_1e21_V_per_m2": 7.3, "asymmetry": 0.07}}}, "structure": {"cell": {"a": 8.874, "b": 6.64, "c": 7.778, "beta": 116.84}, "sites": [["Li", "2a", 0, 0, 0], ["Hf", "4i", 0.4886, 0, 0.2256], ["V", "2c", 0, 0, 0.5], ["F", "2d", 0, 0.5, 0.5], ["F", "4g", 0, 0.3255, 0], ["F", "4i", 0.2396, 0, 0.0985], ["F", "4i", 0.2594, 0, 0.6438], ["F", "8j", -0.0038, 0.2052, 0.2972]], "relaxed_in": "r²SCAN+U (U = 1 eV on V)", "starting_structure": "a guess, made by putting other elements into another crystal's structure, and relaxing or resizing it with learned potentials"}, "ground_state": {"method": "r²SCAN+U", "program": "dft", "energy_above_hull_meV_per_atom": 1, "magnetic_order": "antiferromagnetic"}, "notes_on_the_results": {"notes": ["By Löwdin's projections, V's d orbitals hold 3.45 electrons, and dxy + dx²−y² − (dxz + dyz)/2 − dz² is −0.06, with z along the axis of Vzz. These counts move charge from anions to cations, so they compare only between sites with like neighbours, and to about 0.03 electron. A positive imbalance makes Vzz more positive, but uneven p orbitals, which aren't counted, often outweigh it.", "Where the asymmetry is near 1, Vzz's sign and axis say little."]}, "run_times": {"this_property": ["r²SCAN+U single point with electric field gradients (30 atoms, 120 k-points, spin-polarised): 26 s on 16 vCPUs (AMD EPYC).", "r²SCAN+U single point (30 atoms, 120 k-points, spin-polarised): 58 s on 16 vCPUs (Intel Xeon).", "Together these used 22 vCPU-minutes."]}}